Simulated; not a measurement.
{"formula": "AuSb2S2", "space_group": "P2_1/m", "property": "lattice thermal conductivity", "of": {"temperature_K": 300}, "method": {"name": "harmonic phonons by finite displacements in r²SCAN+rVV10", "program": "Our DFT code for the forces and phonopy 4.13 for the interpolation, with our own scripts for the force constants and sums", "known_error": "In our tests of r²SCAN, 11 of 136 crystals with a measured structure had an imaginary mode, and in 7 crystals whose lowest mode was at 20i to 73i cm⁻¹, VASP's lay within 9 cm⁻¹ of it."}, "notes": ["The electrons are smeared by 0.15 eV, which weakens any anomaly that comes from the Fermi surface.", "In a metal an imaginary mode can depend on the functional: in our test on a compound without moments, one of about 70i cm⁻¹ in r²SCAN was a real 75 in PBEsol.", "The k-points can move a metal's low modes far: in our tests a denser mesh raised one by half in one metal, and made a large imaginary one real in another.", "Wavevectors q are in the reciprocal axes of the conventional cell.", "The values leave out spin–orbit coupling."], "caution": "Some of these results are doubtful; see the notes after them.", "structure": {"cell": {"a": 5.853, "b": 3.929, "c": 11.334, "beta": 88.09}, "sites": [["Au", "2e", 0.0506, 0.25, 0.0742], ["Sb", "2e", 0.6516, 0.25, 0.3732], ["Sb", "2e", 0.892, 0.25, 0.7755], ["S", "2e", 0.2615, 0.25, 0.4603], ["S", "2e", 0.472, 0.25, 0.7822]], "relaxed_in": "r²SCAN+rVV10", "starting_structure": "a calculated one from the Alexandria database"}, "values": {"conductivity_W_per_m_K": null}, "ground_state": {"method": "r²SCAN+rVV10", "program": "our DFT code", "energy_above_hull_meV_per_atom": 112, "magnetic_order": "none"}, "notes_on_the_results": {"notes": ["No conductivity was calculated, since the Boltzmann equation needs every phonon to be real.", "The imaginary modes weren't calculated again with more k-points, although too few can make one where the bands are steep.", "There are imaginary modes at 4 of the 8 wavevectors that were calculated. The lowest calculated mode is 42i cm⁻¹ at q = (1/2, 1/2, 1/2). It has 84% of its kinetic energy on Sb and 13% on S. Sb moves furthest. So the crystal, as calculated, would distort at 0 K, unless zero-point motion prevents it. Heat can make such a structure stable, which harmonic phonons can't show."]}, "run_times": {"this_property": ["Our DFT code, r²SCAN+rVV10 single point, 83 runs: from 12 s (10 atoms, 256 k-points) to 84 s (20 atoms, 128 k-points) on 16 vCPUs, summing to 53 min.", "phonopy, phonon spectrum and thermal properties from given force constants (10 atoms): 1 s on 4 vCPUs (AMD EPYC).", "phonopy, phonon density of states from given force constants (10 atoms): 2 s on 4 vCPUs (AMD EPYC).", "Together these used 14 vCPU-hours."]}}